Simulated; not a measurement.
{"material": "amorphous Sm₀.₇B₀.₃O₁.₅ on Si", "family": "amorphous insulators on silicon, germanium and other cubic channels", "design": {"channel": "Si", "host": "Sm", "guest": "B", "share": 0.3, "nitrogen": 0}, "what": "one periodic stack of amorphous Sm₀.₇B₀.₃O₁.₅ and Si(001), with two interfaces", "formula": "Sm32B14O85Si88", "method": "A stack is periodic, with two abrupt interfaces on Si(001), and has no native oxide, interlayer, hydrogen or fixed charge. The insulator has just enough extra anions to take the electrons of the faces' cut bonds. The insulator was melted and quenched between the faces by the learned potential PET-MAD, with every mass set to 25 u, under restraints that keep the channel whole, its back bonds free of anions, the anions apart and the film unpolarised. Then r²SCAN relaxed it for up to about eight steps at one k-point, with the channel's inner planes held, and lined up the two sides by the potentials at their atoms. The insulator's edges are medians over 6 cells of the glass alone, which PET-MAD quenched and r²SCAN relaxed. They are from PBE0 with 1/ε∞ of exact exchange, in one snapshot of PET-MAD's zero-point and 300 K vibrations. The channel's edges are HSE06's at r²SCAN's lattice, with the valence edge raised as spin–orbit coupling raises r²SCAN's. The code is our DFT code, but for the channel's lattice and spin–orbit shift and the glass's ε∞, which are VASP's.", "check_against_measurements": {"summary": "This method failed its check, against internal photoemission from one group on 12 channels and photoemission from seven groups on silicon. Between channels, a change in the insulator's conduction edge over the channel's valence edge was 0.68 eV off (root mean square), where 0.5 was allowed and predicting no change gives 0.70. A change of insulator was 0.69 eV off for electrons, against 0.64, and 0.87 for holes, against 0.92. Without silica, both were about twice as far off as predicting no change. Against internal photoemission, the conduction edges of insulators other than silica lay 0.5 eV too low on silicon, on average, and 0.5 eV too high on germanium. Barriers for holes were 0.7 eV too high on average, and Al₂O₃'s and HfO₂'s on silicon 0.9 to 2.3 eV too high. Nine of the alloy channels weren't compared, SiGe among them. The channel's gap, which the barrier for electrons subtracts, is unchecked, as are the density, the permittivity and the bonds.", "properties": {}}, "known_limit": "Where our DFT code holds a lanthanide's 4f shell in the core, it uses pslibrary's PAW files with an added f projector. That projector was set by agreement with VASP, so a repeat in VASP isn't wholly independent.", "caveats": ["The potential feels no long-range field, and it sets where the ions near the interface end up, and so the interface's dipole. Melting eight pairs again in r²SCAN moved their mean barriers by up to 0.7 eV, and the standard errors leave that out.", "A stack has a gap if r²SCAN gives it over 0.3 eV at its one k-point. The others are averaged in, and the mean is unsound if they are the majority.", "The learned potential treated Sm as Y. DFT has Sm with its 4f shell in the core, so the edges leave out any 4f levels.", "By our own rule, a cell is partly crystallised if its cations' strongest Bragg peak is over half a perfect crystal's. Glassy ones have 0.15 to 0.4 of it, and some lie between.", "The hybrid's gaps of these glasses can miss those of real films by about 2 eV either way. Silica's is 9.9 eV against a measured 8.9 (Afanas'ev and Stesmans, 2000)."], "this_stack": {"electron_barrier_ev": 2.263, "hole_barrier_ev": 2.738, "r2scan_gap_at_one_k_point_ev": 1.205}, "mean_of_all_stacks": {"electron_barrier_ev": 2.114, "hole_barrier_ev": 2.889, "percent_with_a_gap": 100.0}, "partly_crystallised": false, "strongest_bragg_peak_of_the_cations": 0.245, "mean_atom_of_the_channel_faces": {"bonds_to_insulator_anions": 2.0, "bonds_to_insulator_cations": 0.0, "bonds_along_the_face": 0.0, "share_with_under_four_bonds": 0.0}, "largest_force_left_ev_angstrom": 0.184, "quench_ps": 13.8, "structure_from_learned_potential": {"lattice_angstrom": [[10.88, 0.0, 0.0], [0.0, 10.88, 0.0], [0.0, 0.0, 30.607]], "sites_fractional": [["Si", 0.983, 0.9713, 0.4413], ["Si", 0.2701, 0.2693, 0.4489], ["Si", 0.9773, 0.4903, 0.4483], ["Si", 0.2901, 0.768, 0.4472], ["Si", 0.4899, 0.9872, 0.4486], ["Si", 0.7856, 0.2668, 0.4514], ["Si", 0.4707, 0.4887, 0.4475], ["Si", 0.7656, 0.7729, 0.4397], ["Si", 0.1243, 0.3782, 0.4048], ["Si", 0.3763, 0.126, 0.4035], ["Si", 0.135, 0.8685, 0.4009], ["Si", 0.3786, 0.626, 0.3984], ["Si", 0.6276, 0.3732, 0.4084], ["Si", 0.8802, 0.1279, 0.4014], ["Si", 0.6288, 0.889, 0.3989], ["Si", 0.8727, 0.6232, 0.3995], ["Si", 0.0057, 0.2523, 0.357], ["Si", 0.2517, 0.0032, 0.3567], ["Si", 0.0032, 0.7474, 0.356], ["Si", 0.2472, 0.5004, 0.3566], ["Si", 0.504, 0.2509, 0.3588], ["Si", 0.7541, 0.0084, 0.3548], ["Si", 0.5055, 0.7541, 0.3557], ["Si", 0.7446, 0.4965, 0.3575], ["Si", 0.125, 0.125, 0.311], ["Si", 0.375, 0.375, 0.311], ["Si", 0.125, 0.625, 0.311], ["Si", 0.375, 0.875, 0.311], ["Si", 0.625, 0.125, 0.311], ["Si", 0.875, 0.375, 0.311], ["Si", 0.625, 0.625, 0.311], ["Si", 0.875, 0.875, 0.311], ["Si", 0.0, 0.0, 0.2666], ["Si", 0.25, 0.25, 0.2666], ["Si", 0.0, 0.5, 0.2666], ["Si", 0.25, 0.75, 0.2666], ["Si", 0.5, 0.0, 0.2666], ["Si", 0.75, 0.25, 0.2666], ["Si", 0.5, 0.5, 0.2666], ["Si", 0.75, 0.75, 0.2666], ["Si", 0.125, 0.375, 0.2222], ["Si", 0.375, 0.125, 0.2222], ["Si", 0.125, 0.875, 0.2222], ["Si", 0.375, 0.625, 0.2222], ["Si", 0.625, 0.375, 0.2222], ["Si", 0.875, 0.125, 0.2222], ["Si", 0.625, 0.875, 0.2222], ["Si", 0.875, 0.625, 0.2222], ["Si", 0.0, 0.25, 0.1777], ["Si", 0.25, 0.0, 0.1777], ["Si", 0.0, 0.75, 0.1777], ["Si", 0.25, 0.5, 0.1777], ["Si", 0.5, 0.25, 0.1777], ["Si", 0.75, 0.0, 0.1777], ["Si", 0.5, 0.75, 0.1777], ["Si", 0.75, 0.5, 0.1777], ["Si", 0.125, 0.125, 0.1333], ["Si", 0.375, 0.375, 0.1333], ["Si", 0.125, 0.625, 0.1333], ["Si", 0.375, 0.875, 0.1333], ["Si", 0.625, 0.125, 0.1333], ["Si", 0.875, 0.375, 0.1333], ["Si", 0.625, 0.625, 0.1333], ["Si", 0.875, 0.875, 0.1333], ["Si", 0.0011, 0.9987, 0.0873], ["Si", 0.2525, 0.2491, 0.0891], ["Si", 0.9994, 0.5008, 0.0883], ["Si", 0.2532, 0.746, 0.0903], ["Si", 0.5013, 0.001, 0.0893], ["Si", 0.753, 0.2453, 0.0863], ["Si", 0.5038, 0.4947, 0.0874], ["Si", 0.7555, 0.7463, 0.0881], ["Si", 0.1312, 0.376, 0.0459], ["Si", 0.3724, 0.1231, 0.0441], ["Si", 0.1288, 0.8688, 0.0458], ["Si", 0.376, 0.6209, 0.0453], ["Si", 0.6198, 0.3638, 0.0403], ["Si", 0.8859, 0.1231, 0.0392], ["Si", 0.6355, 0.8794, 0.0466], ["Si", 0.8737, 0.6207, 0.0405], ["Si", 0.0032, 0.2706, 0.9973], ["Si", 0.2688, 0.9752, 0.002], ["Si", 0.0323, 0.725, 0.0011], ["Si", 0.2378, 0.5121, 0.9997], ["Si", 0.5102, 0.2147, 0.9942], ["Si", 0.7377, 0.0153, 0.997], ["Si", 0.4852, 0.7735, 0.0088], ["Si", 0.7669, 0.4661, 0.998], ["O", 0.7623, 0.8508, 0.5611], ["O", 0.1757, 0.4848, 0.7312], ["O", 0.5005, 0.8052, 0.7076], ["Sm", 0.5205, 0.1619, 0.7817], ["O", 0.0129, 0.7921, 0.9519], ["Sm", 0.3144, 0.577, 0.8955], ["O", 0.3816, 0.9852, 0.7792], ["O", 0.824, 0.0053, 0.8366], ["Sm", 0.5776, 0.982, 0.6718], ["O", 0.6771, 0.0652, 0.7405], ["Sm", 0.2371, 0.6195, 0.7841], ["O", 0.907, 0.0673, 0.5838], ["O", 0.2996, 0.0294, 0.8665], ["O", 0.7504, 0.2984, 0.8058], ["O", 0.0221, 0.7365, 0.8777], ["O", 0.6425, 0.5644, 0.6557], ["O", 0.7615, 0.1909, 0.4951], ["Sm", 0.5434, 0.5, 0.8186], ["O", 0.0195, 0.4432, 0.6804], ["Sm", 0.0876, 0.1222, 0.5439], ["Sm", 0.8994, 0.2422, 0.6259], ["Sm", 0.2101, 0.1151, 0.7964], ["Sm", 0.3989, 0.3249, 0.6942], ["Sm", 0.1801, 0.8839, 0.8906], ["O", 0.741, 0.8776, 0.7043], ["O", 0.7586, 0.2479, 0.8844], ["O", 0.7704, 0.3712, 0.7141], ["O", 0.0684, 0.9586, 0.6634], ["B", 0.6621, 0.4038, 0.7335], ["B", 0.6474, 0.216, 0.6302], ["O", 0.8823, 0.3795, 0.4642], ["Sm", 0.8765, 0.2037, 0.7498], ["O", 0.417, 0.8817, 0.5627], ["O", 0.8536, 0.6597, 0.7408], ["O", 0.5515, 0.0421, 0.5868], ["Sm", 0.309, 0.8917, 0.7176], ["O", 0.4629, 0.3016, 0.8326], ["O", 0.2189, 0.0152, 0.954], ["O", 0.2824, 0.7613, 0.653], ["O", 0.3266, 0.4702, 0.8281], ["O", 0.5066, 0.5644, 0.8848], ["B", 0.8001, 0.3045, 0.8473], ["O", 0.5469, 0.833, 0.8941], ["O", 0.6071, 0.0398, 0.8389], ["O", 0.8839, 0.9901, 0.7449], ["O", 0.7633, 0.9767, 0.9472], ["O", 0.6852, 0.7329, 0.4803], ["Sm", 0.8365, 0.5499, 0.6741], ["Sm", 0.0539, 0.78, 0.5108], ["O", 0.0425, 0.9815, 0.8528], ["O", 0.9848, 0.1393, 0.8063], ["O", 0.255, 0.1075, 0.5799], ["O", 0.0994, 0.8866, 0.5691], ["O", 0.5475, 0.2801, 0.6446], ["Sm", 0.2706, 0.1804, 0.9141], ["O", 0.9196, 0.7029, 0.5609], ["O", 0.4496, 0.348, 0.5589], ["O", 0.4664, 0.679, 0.7901], ["Sm", 0.4716, 0.671, 0.6509], ["O", 0.4663, 0.6002, 0.581], ["O", 0.2385, 0.2094, 0.4965], ["Sm", 0.1734, 0.5892, 0.6602], ["B", 0.951, 0.0403, 0.8314], ["O", 0.3401, 0.2221, 0.7538], ["B", 0.0694, 0.0558, 0.694], ["O", 0.7154, 0.4918, 0.9501], ["O", 0.3884, 0.8842, 0.9975], ["O", 0.1278, 0.6135, 0.9872], ["O", 0.5379, 0.73, 0.9604], ["B", 0.0643, 0.4292, 0.723], ["O", 0.2374, 0.7143, 0.493], ["O", 0.6325, 0.1253, 0.9865], ["O", 0.9977, 0.1588, 0.6874], ["Sm", 0.6247, 0.4526, 0.5951], ["Sm", 0.9851, 0.487, 0.5628], ["B", 0.0583, 0.6244, 0.8569], ["Sm", 0.9795, 0.8101, 0.7226], ["O", 0.6996, 0.2469, 0.5894], ["O", 0.5597, 0.3297, 0.7379], ["O", 0.2902, 0.458, 0.9545], ["O", 0.4819, 0.5636, 0.4933], ["O", 0.6565, 0.5165, 0.7548], ["O", 0.535, 0.0487, 0.4941], ["Sm", 0.6792, 0.6423, 0.9036], ["Sm", 0.5472, 0.7256, 0.5306], ["O", 0.1404, 0.0344, 0.7309], ["O", 0.0187, 0.293, 0.5706], ["O", 0.9688, 0.7124, 0.6587], ["O", 0.0416, 0.6084, 0.8139], ["O", 0.8897, 0.3739, 0.9866], ["Sm", 0.2606, 0.9286, 0.6123], ["Sm", 0.8616, 0.5086, 0.7917], ["O", 0.8402, 0.4426, 0.6118], ["O", 0.3789, 0.013, 0.6668], ["O", 0.3643, 0.3851, 0.4627], ["O", 0.1641, 0.538, 0.5873], ["B", 0.97, 0.7177, 0.9184], ["O", 0.4594, 0.2075, 0.9434], ["Sm", 0.4118, 0.1616, 0.5432], ["O", 0.2643, 0.7436, 0.8433], ["B", 0.7665, 0.9768, 0.731], ["O", 0.7101, 0.6328, 0.5611], ["O", 0.8889, 0.6276, 0.9244], ["O", 0.7157, 0.1329, 0.6536], ["B", 0.7074, 0.9673, 0.8243], ["O", 0.6738, 0.8614, 0.8038], ["O", 0.3481, 0.7677, 0.9225], ["B", 0.4713, 0.7825, 0.9245], ["Sm", 0.6504, 0.1009, 0.9067], ["Sm", 0.333, 0.4981, 0.5453], ["O", 0.8982, 0.386, 0.8521], ["O", 0.9958, 0.3744, 0.7552], ["B", 0.7928, 0.7261, 0.5591], ["O", 0.0667, 0.2636, 0.9484], ["O", 0.0439, 0.9943, 0.489], ["O", 0.4011, 0.8656, 0.4613], ["O", 0.1046, 0.5377, 0.8852], ["B", 0.3434, 0.3445, 0.8351], ["Sm", 0.6454, 0.7285, 0.7506], ["Sm", 0.4457, 0.8545, 0.829], ["O", 0.02, 0.5603, 0.4928], ["O", 0.7226, 0.5847, 0.8379], ["B", 0.5108, 0.9216, 0.5885], ["O", 0.8876, 0.856, 0.4581], ["Sm", 0.9553, 0.4261, 0.9159], ["Sm", 0.7302, 0.0672, 0.5482], ["O", 0.3583, 0.5036, 0.6686], ["Sm", 0.9412, 0.8736, 0.6104], ["O", 0.1675, 0.7523, 0.7374], ["O", 0.5629, 0.843, 0.6181], ["O", 0.2479, 0.2723, 0.8494]]}, "structure_after_r2scan": {"lattice_angstrom": [[10.88, 0.0, 0.0], [0.0, 10.88, 0.0], [0.0, 0.0, 30.607]], "sites_fractional": [["Si", 0.981, 0.9722, 0.4386], ["Si", 0.2628, 0.2744, 0.4448], ["Si", 0.9777, 0.4977, 0.4425], ["Si", 0.2895, 0.7672, 0.4446], ["Si", 0.4872, 0.9913, 0.4454], ["Si", 0.786, 0.2772, 0.4483], ["Si", 0.4705, 0.4881, 0.4457], ["Si", 0.7606, 0.7771, 0.4384], ["Si", 0.122, 0.3827, 0.4012], ["Si", 0.3715, 0.1287, 0.402], ["Si", 0.1323, 0.868, 0.3998], ["Si", 0.38, 0.6261, 0.3969], ["Si", 0.6263, 0.3757, 0.4068], ["Si", 0.8798, 0.1321, 0.4006], ["Si", 0.6267, 0.8926, 0.3971], ["Si", 0.8664, 0.628, 0.3973], ["Si", 0.0049, 0.2528, 0.3554], ["Si", 0.2511, 0.0017, 0.3559], ["Si", 0.0019, 0.7473, 0.355], ["Si", 0.2488, 0.5021, 0.3549], ["Si", 0.5034, 0.2509, 0.358], ["Si", 0.7551, 0.01, 0.3541], ["Si", 0.5059, 0.7554, 0.3547], ["Si", 0.7438, 0.4964, 0.356], ["Si", 0.125, 0.125, 0.311], ["Si", 0.375, 0.375, 0.311], ["Si", 0.125, 0.625, 0.311], ["Si", 0.375, 0.875, 0.311], ["Si", 0.625, 0.125, 0.311], ["Si", 0.875, 0.375, 0.311], ["Si", 0.625, 0.625, 0.311], ["Si", 0.875, 0.875, 0.311], ["Si", 0.0, 0.0, 0.2666], ["Si", 0.25, 0.25, 0.2666], ["Si", 0.0, 0.5, 0.2666], ["Si", 0.25, 0.75, 0.2666], ["Si", 0.5, 0.0, 0.2666], ["Si", 0.75, 0.25, 0.2666], ["Si", 0.5, 0.5, 0.2666], ["Si", 0.75, 0.75, 0.2666], ["Si", 0.125, 0.375, 0.2222], ["Si", 0.375, 0.125, 0.2222], ["Si", 0.125, 0.875, 0.2222], ["Si", 0.375, 0.625, 0.2222], ["Si", 0.625, 0.375, 0.2222], ["Si", 0.875, 0.125, 0.2222], ["Si", 0.625, 0.875, 0.2222], ["Si", 0.875, 0.625, 0.2222], ["Si", 0.0, 0.25, 0.1777], ["Si", 0.25, 0.0, 0.1777], ["Si", 0.0, 0.75, 0.1777], ["Si", 0.25, 0.5, 0.1777], ["Si", 0.5, 0.25, 0.1777], ["Si", 0.75, 0.0, 0.1777], ["Si", 0.5, 0.75, 0.1777], ["Si", 0.75, 0.5, 0.1777], ["Si", 0.125, 0.125, 0.1333], ["Si", 0.375, 0.375, 0.1333], ["Si", 0.125, 0.625, 0.1333], ["Si", 0.375, 0.875, 0.1333], ["Si", 0.625, 0.125, 0.1333], ["Si", 0.875, 0.375, 0.1333], ["Si", 0.625, 0.625, 0.1333], ["Si", 0.875, 0.875, 0.1333], ["Si", 0.0002, 0.9993, 0.0883], ["Si", 0.2487, 0.2518, 0.0894], ["Si", 0.9971, 0.502, 0.089], ["Si", 0.2527, 0.744, 0.0898], ["Si", 0.5006, 0.0005, 0.0899], ["Si", 0.752, 0.2454, 0.0877], ["Si", 0.5036, 0.4944, 0.0876], ["Si", 0.7551, 0.7451, 0.0886], ["Si", 0.1199, 0.3735, 0.046], ["Si", 0.3697, 0.1246, 0.0461], ["Si", 0.1242, 0.8678, 0.0467], ["Si", 0.3722, 0.6136, 0.0439], ["Si", 0.6217, 0.3628, 0.0419], ["Si", 0.8804, 0.1225, 0.0412], ["Si", 0.6302, 0.8732, 0.0474], ["Si", 0.8716, 0.6179, 0.0407], ["Si", 0.9861, 0.2719, 0.9978], ["Si", 0.2623, 0.9794, 0.0049], ["Si", 0.0301, 0.721, 0.0022], ["Si", 0.2277, 0.504, 0.9993], ["Si", 0.5129, 0.2129, 0.9981], ["Si", 0.7364, 0.0087, 0.0007], ["Si", 0.4746, 0.774, 0.0094], ["Si", 0.7601, 0.4698, 0.9978], ["O", 0.7226, 0.8633, 0.5607], ["O", 0.1317, 0.4939, 0.7278], ["O", 0.4593, 0.8237, 0.7061], ["Sm", 0.4727, 0.1745, 0.7858], ["O", 0.9992, 0.7845, 0.9531], ["Sm", 0.2851, 0.6045, 0.9], ["O", 0.3408, 0.9987, 0.7843], ["O", 0.7798, 0.008, 0.8421], ["Sm", 0.5391, 0.0115, 0.6699], ["O", 0.6326, 0.0745, 0.7403], ["Sm", 0.202, 0.6257, 0.7847], ["O", 0.8857, 0.0833, 0.5816], ["O", 0.2556, 0.0511, 0.868], ["O", 0.6875, 0.3254, 0.811], ["O", 0.9667, 0.7491, 0.8786], ["O", 0.5992, 0.5612, 0.6517], ["O", 0.7577, 0.2092, 0.4934], ["Sm", 0.5082, 0.4977, 0.8221], ["O", 0.9749, 0.4358, 0.6783], ["Sm", 0.0631, 0.1361, 0.5408], ["Sm", 0.8819, 0.2632, 0.6261], ["Sm", 0.1556, 0.1327, 0.8032], ["Sm", 0.347, 0.3052, 0.6895], ["Sm", 0.1336, 0.9052, 0.8948], ["O", 0.7016, 0.8923, 0.7018], ["O", 0.7312, 0.2515, 0.8855], ["O", 0.7249, 0.3885, 0.7173], ["O", 0.0395, 0.9701, 0.6658], ["B", 0.6098, 0.4158, 0.7332], ["B", 0.6246, 0.2198, 0.63], ["O", 0.8824, 0.3911, 0.4626], ["Sm", 0.8287, 0.2127, 0.7469], ["O", 0.3824, 0.9157, 0.5552], ["O", 0.806, 0.6715, 0.7384], ["O", 0.5265, 0.0546, 0.5867], ["Sm", 0.2704, 0.9085, 0.7219], ["O", 0.3976, 0.2983, 0.8442], ["O", 0.2087, 0.0235, 0.958], ["O", 0.2401, 0.7719, 0.6532], ["O", 0.2896, 0.4828, 0.834], ["O", 0.4798, 0.589, 0.8861], ["B", 0.7573, 0.3185, 0.8494], ["O", 0.5457, 0.8719, 0.8996], ["O", 0.5667, 0.0525, 0.8397], ["O", 0.8371, 0.9982, 0.7479], ["O", 0.7691, 0.9692, 0.9515], ["O", 0.6824, 0.7405, 0.4799], ["Sm", 0.7942, 0.5611, 0.6717], ["Sm", 0.0566, 0.7853, 0.5112], ["O", 0.002, 0.9979, 0.8499], ["O", 0.9213, 0.1589, 0.8101], ["O", 0.2295, 0.1334, 0.5806], ["O", 0.077, 0.9048, 0.5698], ["O", 0.5127, 0.249, 0.6465], ["Sm", 0.2635, 0.2016, 0.9204], ["O", 0.8895, 0.7256, 0.5534], ["O", 0.4169, 0.3653, 0.5575], ["O", 0.4161, 0.6905, 0.7924], ["Sm", 0.4281, 0.6757, 0.6499], ["O", 0.4275, 0.6234, 0.5759], ["O", 0.2206, 0.22, 0.492], ["Sm", 0.1282, 0.5965, 0.6559], ["B", 0.9009, 0.0539, 0.8334], ["O", 0.2884, 0.2382, 0.7584], ["B", 0.0339, 0.0643, 0.6973], ["O", 0.6797, 0.5104, 0.9569], ["O", 0.3785, 0.8851, 0.9982], ["O", 0.1335, 0.6193, 0.9846], ["O", 0.5149, 0.7393, 0.9587], ["B", 0.0241, 0.4313, 0.7211], ["O", 0.2517, 0.712, 0.4926], ["O", 0.628, 0.1148, 0.9905], ["O", 0.9687, 0.1695, 0.6895], ["Sm", 0.5907, 0.4677, 0.5867], ["Sm", 0.9402, 0.5009, 0.5527], ["B", 0.0177, 0.6502, 0.854], ["Sm", 0.9419, 0.8214, 0.7246], ["O", 0.6663, 0.2583, 0.5889], ["O", 0.5118, 0.3366, 0.7361], ["O", 0.2628, 0.4436, 0.9523], ["O", 0.4844, 0.5601, 0.4917], ["O", 0.5974, 0.5289, 0.7533], ["O", 0.5334, 0.0484, 0.4915], ["Sm", 0.6664, 0.6555, 0.9056], ["Sm", 0.5156, 0.7477, 0.5242], ["O", 0.0908, 0.0392, 0.7367], ["O", 0.999, 0.3136, 0.568], ["O", 0.9331, 0.7216, 0.6578], ["O", 0.9945, 0.6352, 0.8112], ["O", 0.8777, 0.3752, 0.9813], ["Sm", 0.2345, 0.9492, 0.6151], ["Sm", 0.8195, 0.5178, 0.7889], ["O", 0.8076, 0.4566, 0.6072], ["O", 0.3332, 0.0571, 0.6732], ["O", 0.3623, 0.3846, 0.4589], ["O", 0.118, 0.5731, 0.5783], ["B", 0.9464, 0.7095, 0.9211], ["O", 0.4631, 0.2124, 0.9474], ["Sm", 0.3892, 0.1742, 0.5407], ["O", 0.2133, 0.76, 0.8471], ["B", 0.7225, 0.9856, 0.7311], ["O", 0.6841, 0.6452, 0.5579], ["O", 0.8815, 0.6085, 0.929], ["O", 0.7066, 0.1472, 0.6532], ["B", 0.6632, 0.9767, 0.8264], ["O", 0.6318, 0.8718, 0.806], ["O", 0.3416, 0.8087, 0.9152], ["B", 0.4628, 0.8133, 0.9253], ["Sm", 0.6385, 0.0883, 0.9101], ["Sm", 0.2927, 0.5168, 0.5389], ["O", 0.8591, 0.3966, 0.8511], ["O", 0.9611, 0.3777, 0.7548], ["B", 0.7622, 0.7424, 0.5542], ["O", 0.0563, 0.2499, 0.951], ["O", 0.0441, 0.9946, 0.4858], ["O", 0.4007, 0.8667, 0.4579], ["O", 0.0798, 0.5644, 0.8788], ["B", 0.2863, 0.3592, 0.8441], ["Sm", 0.598, 0.7413, 0.7516], ["Sm", 0.4045, 0.8685, 0.8365], ["O", 0.0269, 0.5715, 0.4853], ["O", 0.6862, 0.6006, 0.8365], ["B", 0.4717, 0.9407, 0.5849], ["O", 0.8827, 0.8613, 0.455], ["Sm", 0.9711, 0.4116, 0.9085], ["Sm", 0.7048, 0.0799, 0.5452], ["O", 0.3124, 0.4961, 0.6615], ["Sm", 0.9092, 0.8865, 0.6097], ["O", 0.1324, 0.7607, 0.7378], ["O", 0.4961, 0.8606, 0.6177], ["O", 0.1801, 0.3036, 0.8593]]}, "definitions": "The barrier for holes is the channel's valence edge less the insulator's, and that for electrons is the insulator's conduction edge less the channel's. By our own rule, the glass's valence edge passes over one filled level for every 20 anions, which in oxides usually puts it 0.2 to 0.7 eV under the highest, and with nitrogen can put it further. Its conduction edge passes over up to as many empty levels that are spread over fewer than ten atoms.", "run_times": ["r²SCAN and HSE06 on the channel's crystal in our DFT code (8 atoms): 26 s on 16 vCPUs (Intel Xeon).", "melt, quench and vibrations of the glass with PET-MAD, 6 runs (100 atoms): 1,105 to 3,260 s each on 4 vCPUs (AMD EPYC, Intel Xeon).", "r²SCAN relaxation of the glass in our DFT code, 6 runs (100 atoms): 294 to 645 s each on 16 vCPUs (AMD EPYC, Intel Xeon).", "levels of the glass in our DFT code, once with HSE06 and twice with dielectric-dependent PBE0, 6 runs (100 atoms): 169 to 279 s each on 16 vCPUs (AMD EPYC, Intel Xeon).", "melt and quench of the insulator on the channel with PET-MAD, 10 runs (219 atoms): 625 to 1,197 s each on 16 vCPUs (AMD EPYC, Intel Xeon).", "r²SCAN relaxation of the stack in our DFT code, 10 runs (219 atoms): 126 to 310 s each on 16 vCPUs (AMD EPYC, Intel Xeon)."]}